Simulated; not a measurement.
{"fragment": "W(CH3)5", "formula": "WC5H15", "face": "W(110)", "about": "Part of a network of reactions for the thermal atomic layer deposition of W on itself. The slab was cut from the crystal at rev-vdW-DF2's lattice (a = 3.172 Å), and is 6.7 Å thick, with its lowest 50% of atoms held. In rev-vdW-DF2's tests of this slab with Cl, CO and an adatom, a finer k-mesh than the energies' moved an energy of adsorption by up to 0.04 eV (2.1%), a wider cell (where the site was the same) by 0.010 eV (0.5%), and more held layers by 0.02 eV (0.8%), where the percentages are of those energies' mean size.", "method": "Plane-wave PAW DFT. rev-vdW-DF2 made the structures and vibrations, from starts that learned potentials proposed, and r²SCAN+rVV10, optB88-vdW and RPBE are single points on those structures. optB88-vdW is close kin to rev-vdW-DF2, so their agreement shows little, and RPBE has no dispersion, so it binds large fragments too weakly. A star marks what is adsorbed. Each fragment is alone in its cell on a clean face, where a film that grows is crowded and rough. Energies are electronic, with no zero-point energy unless they say so. The slab is W64, with its lowest 32 atoms held, in a cell of 1.14 nm² by 25 Å, with a dipole correction. Its k-mesh is 3×3 for structures and 3×3 for energies, which are extrapolated from a Gaussian smearing of 0.2 eV. Each energy had a search for lower electronic states. rev-vdW-DF2's also tested for a magnet, and the other methods have spin only where it found one. Free molecules and solids were relaxed in rev-vdW-DF2 too, in cells and meshes of their own, and each method has one cutoff for them and the slab. Atoms count as bonded within 1.22 times the sum of their covalent radii plus 0.1 Å, and hollows of different stacking aren't told apart. Wavenumbers are with the slab held still, so by the reduced mass the stretch of a bond to one of its atoms is too low, by up to about half where that atom is much the lighter.", "search": "The learned potential PET-MAD relaxed 112 starts, which were made by docking it at random sites. It then tried 96 changes to the lowest. Another learned potential relaxed 144 more starts. DFT relaxed 5 of the proposed structures.", "known_errors": ["Against 9 binding energies of H, O and small molecules on Ru, Rh and Ir, derived from measurements, the mean absolute error was 0.33 eV (29% of the mean size) in rev-vdW-DF2, 0.49 (43%) in r²SCAN+rVV10, 0.33 (29%) in optB88-vdW and 0.29 (25%) in RPBE. In rev-vdW-DF2, all of them were too strong. RPBE's error is mostly that of NH₃ and two alkanes, which it binds too weakly or not at all. In rev-vdW-DF2, 7 differences between them of over 0.2 eV (0.61 on average) were 25% off, and 100% had the right sign. So rev-vdW-DF2 missed our pass mark (0.2 eV and 25%, with differences under 50% off and 85% right in sign). Trends between faces are barely tested. No measured case had a halogen, a precursor or a large ligand, or was on Mo or a compound.", "In all 26 whole reactions that were checked against tabulated enthalpies (of metal halides, carbonyls and RuO₄), all four methods put the way from the gaseous precursor to the film too far uphill, by a mean 1.6 to 1.9 eV a molecule (47% to 57% of the mean size). Their spread doesn't show this error, and how it's shared among the steps is unknown.", "A random 75 early fragments were searched again, about three times as hard and from another seed. In rev-vdW-DF2 that found a state over 0.1 eV lower (3% of a mean formation energy) in 6 of them, by at most 0.8 eV. The larger ones among them had had about 50 to 65 starts on PET-MAD, where later ones have 112."], "first_starts_that_became_something_else_on_PET-MAD": {"W(CH3)4* + CH3*": 16, "W(CH3)3* + 2 CH3*": 1}, "formation_energy_eV": {"reaction": "W(solid) + 5 CH4(g) → W(CH3)5* + 2.5 H2(g)", "rev-vdW-DF2": 2.39, "r²SCAN+rVV10": 2.15, "optB88-vdW": 2.51, "RPBE": 4.77, "range": "2.62 eV, 89% of their mean size (0.36 eV without RPBE)", "signs": "agree"}, "in_rev-vdW-DF2": {"bonded": "W to 4 W; C to 1 W (×2); H to 1 W (×3); C to 2 W (×2)", "bonds_to_the_slab_Å": {"W1–W(s)": [2.6, 2.62, 2.92, 2.93], "C2–W(s)": [2.4], "H3–W(s)": [1.99], "C6–W(s)": [2.41], "H8–W(s)": [2.0], "C14–W(s)": [2.25, 2.61], "H15–W(s)": [2.15], "C18–W(s)": [2.25, 2.65]}, "own_bonds_Å": {"W1–C2": 2.27, "C2–H3": 1.18, "W1–C6": 2.26, "C6–H8": 1.18, "W1–C10": 2.28, "W1–C14": 2.48, "C14–H15": 1.15, "W1–H16": 2.03, "C14–H16": 1.15, "W1–C18": 2.48, "W1–H20": 2.03, "C18–H20": 1.14, "C18–H21": 1.15}, "bader_charge_e": -1.24, "bader_charges_e": {"W1": 1.14, "C2": -0.47, "C6": -0.47, "C10": -0.34, "C14": -0.48, "C18": -0.47}, "work_function_eV": {"clean": 5.02, "with_it": 4.53}, "d_band_centre_of_the_bonded_atoms_when_clean_eV": 0.0, "largest_move_of_a_slab_atom_Å": 0.16, "wavenumbers_cm-1": "74 89 106 137 150 162 179 191 212 239 271 284 320 329 331 338 412 417 426 431 460 480 490 630 638 662 669 690 736 752 766 766 772 1196 1214 1217 1236 1239 1315 1321 1340 1345 1410 1411 1417 1424 1447 1456 2146 2159 2428 2460 2511 2523 2916 2926 2932 2940 2943 2972 2986 2994 2997", "poses_and_their_eV_above_it_on_the_structures_mesh": [["W to 4 W; C to 1 W (×2); H to 1 W (×3); C to 2 W (×2)", 0.0], ["W to 4 W; C to 1 W (×2); H to 1 W (×4); C to 2 W (×2)", 0.51], ["W to 3 W; C to 1 W; H to 1 W (×3); C to 2 W (×3)", 0.57], ["W to 4 W; C to 2 W (×2); H to 1 W (×3); C to 1 W; C to 3 W", 0.6]], "structure_Å": "W1 0.00 0.00 2.06; C2 -1.66 1.48 2.52; H3 -2.39 2.11 1.85; H4 -1.15 2.30 3.05; H5 -2.40 1.03 3.21; C6 1.62 -1.51 2.54; H7 2.38 -1.08 3.21; H8 2.30 -2.18 1.86; H9 1.08 -2.31 3.08; C10 0.01 0.10 4.34; H11 0.76 -0.55 4.81; H12 -0.96 -0.17 4.78; H13 0.21 1.14 4.66; C14 1.97 1.50 2.04; H15 3.08 1.20 2.14; H16 1.64 0.85 2.92; H17 1.89 2.52 2.45; C18 -1.95 -1.53 2.06; H19 -1.86 -2.56 2.45; H20 -1.60 -0.90 2.94; H21 -3.05 -1.24 2.16; W(s) -1.77 1.31 0.14; W(s) -0.96 -1.36 0.04; W(s) 0.94 1.33 0.04; W(s) 1.75 -1.34 0.14; W(s) 3.65 1.25 0.06; W(s) -3.67 -1.29 0.06"}, "doubts": ["Some of these results are doubtful; see the notes after them."], "notes_on_the_results": {"doubts": ["In DFT 1 of its 5 starts didn't stay whole, and the lowest of those became W(CH3)4* + CH3*, so this minimum may be a high and short-lived one, whose energy is no guide to how strongly the face binds it."]}, "run_times": ["a search for a fragment's poses with the learned potential PET-MAD (85 atoms): 532 s on 16 vCPUs (AMD EPYC).", "relaxations with a learned potential, and not DFT (85 atoms): 36 s on one shared H100.", "rev-vdW-DF2 relaxation of a slab, 6 runs (64 to 85 atoms): 78 to 1,006 s each on 16 vCPUs (AMD EPYC, Intel Xeon).", "rev-vdW-DF2 single point on a slab, with a search for lower electronic states, 3 runs (64 to 85 atoms): 122 to 322 s each on 16 vCPUs (AMD EPYC, Intel Xeon).", "r²SCAN+rVV10 single point on a slab, with a search for lower electronic states, 2 runs (64 to 85 atoms): 151 to 160 s each on 16 vCPUs (AMD EPYC).", "optB88-vdW single point on a slab, with a search for lower electronic states, 2 runs (64 to 85 atoms): 45 to 69 s each on 16 vCPUs (AMD EPYC).", "RPBE single point on a slab, with a search for lower electronic states, 2 runs (64 to 85 atoms): 29 to 91 s each on 16 vCPUs (AMD EPYC, Intel Xeon).", "rev-vdW-DF2 force constants of an adsorbate by finite differences in the DFT code, 4 runs (85 atoms): 1,040 to 1,842 s each on 16 vCPUs (AMD EPYC, Intel Xeon)."]}